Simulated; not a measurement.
{"formula": "V6RhSn", "space_group": "Pm-3", "property": "Bader charges", "method": {"name": "r²SCAN, with Bader's analysis of the density", "program": "our DFT code", "known_error": "In our tests on over 100 crystals, our DFT code's and VASP's mean charges of an element differed by 0.01 e in the median, and by about 0.3 e at most, in perchlorates, where our DFT code's match a calculation with all the electrons."}, "notes": ["A Bader charge is not an oxidation state: in a salt it's usually smaller, and in an alloy it also counts how the atoms share the space.", "Our own script averages the atoms' charges, and gives any maximum of the density on a bond between two like atoms of a non-metal or metalloid to those atoms.", "Electrons between the atoms, as in an electride, count as an atom's unless the density has a maximum there.", "The values leave out spin–orbit coupling."], "caution": "The crystal's structure or ground state is in some doubt; see the notes after the results.", "structure": {"cell": {"a": 4.85}, "sites": [["V", "6f", 0.2388, 0, 0.5], ["Rh", "1a", 0, 0, 0], ["Sn", "1b", 0.5, 0.5, 0.5]], "relaxed_in": "r²SCAN", "starting_structure": "a calculated one from the Open Quantum Materials Database"}, "values": {"mean_charges_e": {"V": 0.53, "Rh": -1.93, "Sn": -1.26}, "mean_basin_volumes_Å3": {"V": 11.9, "Rh": 20.9, "Sn": 21.6}}, "ground_state": {"method": "r²SCAN", "program": "our DFT code", "energy_above_hull_meV_per_atom": 75, "magnetic_order": "antiferromagnetic", "kind_of_order_is_decided_in_this_method": false}, "notes_on_the_results": {"notes": ["The remaining notes are on the crystal's structure and ground state.", "The magnetic order is undecided, since the lowest states are too close to rank with confidence. DFT often gives a metal weak moments that the real one lacks, so this one's may not be real."]}, "run_times": {"this_property": ["Our DFT code, r²SCAN single point with Bader charges (8 atoms, 864 k-points, spin-polarised): 95 s on 16 vCPUs (AMD EPYC)."]}}